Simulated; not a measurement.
{"formula": "YMg4Rh5", "space_group": "P4/mmm", "property": "electric field gradients and quadrupole couplings", "method": {"name": "r²SCAN", "program": "dft", "known_error": "In our tests on 74 crystals, 83 quadrupole couplings of various elements lay typically 10% from the measured ones, and within 25% four times in five, though small ones can be far off."}, "notes": ["The gradients are for atoms at rest. Vzz is the tensor's principal value of largest size. A coupling is the size of eQVzz/h, for the isotope's tabulated quadrupole moment Q (Stone, IAEA, INDC(NDS)-0833, 2021). A site's number counts its element's sites in the structure's order."], "caution": "Some of these results are doubtful; see the notes after them.", "structure": {"cell": {"a": 3.189, "c": 15.527}, "sites": [["Y", "1a", 0, 0, 0], ["Mg", "2g", 0, 0, 0.2126], ["Mg", "2g", 0, 0, 0.4037], ["Rh", "1d", 0.5, 0.5, 0.5], ["Rh", "2h", 0.5, 0.5, 0.1131], ["Rh", "2h", 0.5, 0.5, 0.3065]], "relaxed_in": "r²SCAN", "starting_structure": "a calculated one from the Alexandria database"}, "values": {"sites": {"Y": {"Vzz_1e21_V_per_m2": -4.2, "asymmetry": 0.0}, "Mg1": {"Vzz_1e21_V_per_m2": 0.01}, "Mg2": {"Vzz_1e21_V_per_m2": 0.06, "asymmetry": 0.0, "Vzz_axis": "along c (towards a neighbouring Mg)", "isotope": "25Mg", "quadrupole_coupling_size_MHz": 0.275, "highest_NQR_line_MHz": 0.082}, "Rh1": {"Vzz_1e21_V_per_m2": -2.0, "asymmetry": 0.0}, "Rh2": {"Vzz_1e21_V_per_m2": 3.11, "asymmetry": 0.0}, "Rh3": {"Vzz_1e21_V_per_m2": -0.26, "asymmetry": 0.0}}}, "ground_state": {"method": "r²SCAN", "program": "dft", "energy_above_hull_meV_per_atom": 30, "magnetic_order": "none"}, "notes_on_the_results": {"notes": ["At Mg1, a coarser mesh of k-points changes the gradient by 96%.", "At Y, Rh1, Rh2 and Rh3, a coarser mesh of k-points may change the gradient by up to a quarter, or by 0.04 × 10²¹ V/m² where it is small.", "At Mg1 the asymmetry comes out as 0.00, with Vzz along c (towards a neighbouring Mg), and 25Mg's coupling and highest NQR line as 0.058 and 0.018 MHz. Only Vzz is given as a value, and it shows only that the gradient is near zero, since in a metal so small a one may be mostly the k-mesh's noise."]}, "run_times": {"this_property": ["r²SCAN single point with electric field gradients (10 atoms, 2,592 k-points): 14 s on 16 vCPUs (AMD EPYC).", "r²SCAN single point with electric field gradients (10 atoms, 1,176 k-points): 24 s on 4 vCPUs (AMD EPYC).", "Together these used 5.3 vCPU-minutes."]}}